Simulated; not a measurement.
{"formula": "RbFe2F6", "space_group": "Pnma", "property": "lattice thermal conductivity", "of": {"temperature_K": 300}, "method": {"name": "the phonons' Boltzmann equation with three-phonon, four-phonon and isotope scattering but none by spins, and wave-like tunnelling between branches, on forces from r²SCAN+U", "program": "The DFT code, phono3py 4.13 and FourPhonon 1.3, with our own scripts for the force constants", "known_error": "In our test of r²SCAN near 300 K on 7 crystals with such strongly damped phonons, it was typically a factor of 1.4 from the measured value, and mostly too low. None of those was a metal or a magnet, or held hydrogen."}, "notes": ["The conductivity is a mean over directions, for the perfect lattice as it is at 0 K, whether or not that survives to this temperature.", "The force constants were fitted to the forces in 38 randomly displaced supercells, with Born charges found by perturbation theory with PBEsol+U, on the crystal as relaxed in that, with a U of 3.5 eV on Fe.", "The strongest bonds set the cubic forces' share, which says little of a loosely held atom.", "The carriers' medians are weighted by the heat that each mode carries, and that of the free path needn't be the product of the other two. These medians follow whichever modes still carry the heat, so more scattering can raise them.", "Branches are counted from the lowest at each wavevector.", "The phonons' mesh has 125 wavevectors, and a listed mode's share of the heat is that of all its equivalent wavevectors together. The modes nearest Γ also stand for the longer waves that the mesh misses, so their shares, and those of the lowest frequencies, depend on the mesh.", "Tunnelling between branches is in the conductivity, and is left out of the shares of the heat and of the medians.", "An element's sites are numbered in the order in which the structure lists them.", "The heat capacity and the diffusivity too are the vibrations' alone.", "Wavevectors q are in the reciprocal axes of the conventional cell.", "The remaining notes are on the crystal's structure and ground state.", "In our tests on five chlorides and bromides, the gap in r²SCAN with a U was up to 1.5 eV too narrow. We have tested no fluoride, whose gap may be several eV too narrow.", "r²SCAN+U can choose the wrong magnetic order, or give one to a crystal that really has none."], "caution": "Some of these results are doubtful; see the notes after them.", "structure": {"cell": {"a": 6.973, "b": 7.469, "c": 10.166}, "sites": [["Rb", "4c", 0.0061, 0.25, 0.3786], ["Fe", "4a", 0, 0, 0], ["Fe", "4c", 0.2005, 0.25, 0.7299], ["F", "4c", 0.0682, 0.25, 0.0343], ["F", "4c", 0.4309, 0.25, 0.8404], ["F", "8d", 0.1212, 0.0094, 0.8302], ["F", "8d", 0.2429, 0.5644, 0.0776]], "relaxed_in": "r²SCAN+U (U = 2.5 eV on Fe)", "starting_structure": "a measured one from the Crystallography Open Database"}, "values": {"conductivity_W_per_m_K": 1.3, "conductivity_by_axis_W_per_m_K": {"a": 1.1, "b": 1.5, "c": 1.1}, "isotopically_pure_conductivity_W_per_m_K": 1.3, "conductivity_in_100_nm_grains_W_per_m_K": 1.2, "conductivity_by_axis_within_one_100_nm_grain_W_per_m_K": {"a": 0.98, "b": 1.5, "c": 1.1}, "frequency_below_which_heat_is_carried_in_100_nm_grains_cm-1": {"50%": 47, "90%": 359}, "percent_of_heat_by_the_lowest_three_branches_in_100_nm_grains": 50, "lattice_thermal_diffusivity_mm2_per_s": 0.51, "isochoric_heat_capacity_MJ_per_m3_K": 2.45, "heat_carriers": {"median_free_path_nm": 7.1, "median_speed_km_per_s": 1.9, "median_lifetime_ps": 4.7, "percent_of_heat_capacity_that_carries_half_the_heat": 0.68}, "frequency_below_which_heat_is_carried_cm-1": {"50%": 42, "90%": 337}, "percent_of_heat_by_frequency_cm-1": {"0 to 50": 57, "50 to 100": 13, "100 to 150": 6, "150 to 200": 5, "200 to 250": 5, "250 to 300": 3, "300 to 350": 3, "350 to 400": 3, "400 to 450": 2, "over 450": 5}, "percent_of_heat_by_branch": {"1": 22, "2": 21, "3": 13, "4": 1, "5": 1, "6": 0, "7 to 108": 42}, "modes_that_carry_the_most_heat": [{"branch": 3, "at": "q = (0, 0, 1/5)", "equivalent_wavevectors": 2, "frequency_cm-1": 28, "speed_km_per_s": 4.0, "lifetime_ps": 10, "percent_of_heat": 3.9}, {"branch": 2, "at": "q = (1/5, 0, 1/5)", "equivalent_wavevectors": 4, "frequency_cm-1": 29, "speed_km_per_s": 2.3, "lifetime_ps": 11, "percent_of_heat": 3.5}, {"branch": 1, "at": "q = (1/5, 0, 0)", "equivalent_wavevectors": 2, "frequency_cm-1": 22, "speed_km_per_s": 2.2, "lifetime_ps": 17, "percent_of_heat": 3.3}, {"branch": 1, "at": "q = (0, 0, 1/5)", "equivalent_wavevectors": 2, "frequency_cm-1": 16, "speed_km_per_s": 2.3, "lifetime_ps": 28, "percent_of_heat": 3.3}, {"branch": 3, "at": "q = (1/5, 0, 0)", "equivalent_wavevectors": 2, "frequency_cm-1": 37, "speed_km_per_s": 3.5, "lifetime_ps": 6.9, "percent_of_heat": 3.2}, {"branch": 2, "at": "q = (0, 1/5, 1/5)", "equivalent_wavevectors": 4, "frequency_cm-1": 29, "speed_km_per_s": 2.3, "lifetime_ps": 9.3, "percent_of_heat": 2.8}, {"branch": 3, "at": "q = (1/5, 0, 1/5)", "equivalent_wavevectors": 4, "frequency_cm-1": 44, "speed_km_per_s": 3.1, "lifetime_ps": 4.8, "percent_of_heat": 2.7}, {"branch": 2, "at": "q = (0, 1/5, 0)", "equivalent_wavevectors": 2, "frequency_cm-1": 26, "speed_km_per_s": 2.7, "lifetime_ps": 10, "percent_of_heat": 2.6}], "heat_capacity_weighted_anharmonic_linewidth_percent_of_frequency": 5.2, "cubic_forces_at_classical_thermal_displacements_percent_of_harmonic": 23, "four_phonon_percent_of_heat_carrying_phonons_scattering": 14, "tunnelling_percent_of_conductivity": 44}, "ground_state": {"method": "r²SCAN+U", "program": "dft", "energy_above_hull_meV_per_atom": 0, "magnetic_order": "antiferromagnetic"}, "notes_on_the_results": {"notes": ["Those differ slightly, which adds to the error of any difference between the runs, and can by itself fail a check.", "The forces are those of the antiferromagnetic state that was calculated, at 0 K. Its spins or orbitals then have less symmetry than the crystal, so the fit averages the force constants over their domains, and misses the harmonic forces by 0.6%. Heat that the spins carry is left out, and so is their scattering of phonons. That scattering would lower the lattice's part, above all where the spins are disordered. In our test at 300 K, MnF₂, MnO and MnTe, and NiO and Fe₂O₃ with a U, came out at 0.7 to 1.4 times their measured conductivities, but Cr₂O₃ at 3.4 times.", "The conductivity would be 10% higher without four-phonon scattering, and unchanged in the relaxation-time approximation.", "Our own correction for the longest sound waves, which phono3py's mesh samples poorly, gives 9% of the conductivity.", "The grains' walls are taken to scatter every phonon. The conductivity in grains includes 0.55 W/(m K) of tunnelling, which was calculated again with the walls' scattering added to the modes' widths. The values by axis within one grain include tunnelling.", "Tunnelling isn't calculated again for the mean values without four-phonon scattering and with one isotope of each element, but is held at 0.55 W/(m K).", "By the fitted force constants, the lowest optical mode at Γ is 43 cm⁻¹, moving the atoms mostly along b, with 95% of its kinetic energy on Rb; and the lowest mode of the waves that double the cell, at q = (0, 0, 1/2), is 35 cm⁻¹, moving the atoms mostly along a, with 49% of its kinetic energy on Rb, 26% on F and 25% on Fe (14% on Fe1 and 10% on Fe2). Under 40 cm⁻¹ the fit can be off by tens of cm⁻¹, and can hide a weak instability. A mode can be low because its atoms are heavy, so these shares needn't show which atom is held most loosely.", "At 300 K its phonons are strongly damped. Heat then also shifts their frequencies, which is left out, and can change the value by a third or more.", "A separate calculation of its harmonic spectrum, by frozen waves, found no imaginary mode at its own wavevectors."]}, "run_times": {"this_property": ["Drawing of randomly displaced supercells: 3 s on 4 vCPUs (AMD EPYC).", "r²SCAN+U single point, with its SCF unconverged, 4 runs (spin-polarised): from 21 min (144 atoms, 4 k-points) to 3.6 h (180 atoms, 6 k-points) on 16 vCPUs (AMD EPYC), summing to 6.0 h.", "r²SCAN+U single point, 6 runs (spin-polarised): from 2.2 h (180 atoms, 9 k-points) to 3.4 h (180 atoms, 6 k-points) on 32 vCPUs, summing to 15 h.", "r²SCAN+U single point, 8 runs (spin-polarised): from 17 min (144 atoms, 4 k-points) to 3.0 h (180 atoms, 6 k-points) on 16 vCPUs, summing to 8.9 h.", "r²SCAN+U single point, 30 runs (spin-polarised): from 66 s (108 atoms, 4 k-points) to 15 min (180 atoms, 6 k-points) on 16 vCPUs, summing to 2.1 h.", "PBEsol+U single point, 4 runs (36 atoms, spin-polarised): from 22 s (24 k-points) to 67 s (96 k-points) on 16 vCPUs (AMD EPYC), summing to 2.9 min.", "PBEsol+U search for the lowest filling of the orbitals (36 atoms, 8 k-points, spin-polarised, light settings): 4.2 min on 4 vCPUs (Intel Xeon).", "PBEsol+U relaxation (36 atoms, 36 k-points, spin-polarised, 7 steps): 96 s on 16 vCPUs (AMD EPYC).", "PBEsol+U single point with band energies, 2 runs (36 atoms, 72 k-points, spin-polarised): 95 s (bands at 50 k-points) and 1.9 min (bands at 97 k-points) on 16 vCPUs (AMD EPYC).", "PBEsol+U DFPT permittivity and Born charges with their ground state (36 atoms, 54 k-points, 96-point k-mesh for the field's response in a reduced basis, spin-polarised): 14 min on 32 vCPUs (AMD EPYC).", "phono3py and FourPhonon, phonon Boltzmann transport with three-phonon scattering and randomly sampled four-phonon processes, after a fit of force constants to given forces (36 atoms, 125 three-phonon q-points): 6.7 min on 16 vCPUs (AMD EPYC).", "Together these used 771 vCPU-hours."]}}